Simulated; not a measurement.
{"formula": "Au4SnSb", "space_group": "C2/m", "property": "relaxed structure and formation energy", "method": {"name": "r²SCAN", "program": "dft", "known_error": "On alloys and other crystals with few anions or none in our tests, it missed measured formation enthalpies by 0.05 eV per atom and volumes by 1.5% on average. Its competing phases and elements may have used any of our builds. Put on one zero, their energies agreed within 0.13 meV per atom in nine of ten, but about one magnetic run in fifty ended in another state."}, "notes": ["A learned potential took the relaxation's first steps, and DFT finished it. No distortion of lower symmetry was looked for, except any that an order of spins or orbitals brings, so the crystal may be unstable against one.", "The values with spin–orbit coupling rest on a further run, with no atom moved. All the others leave it out.", "The hull is built from a list of measured and predicted phases of these elements, in the same method. Most of those were relaxed by a learned potential and then loosely by DFT, which in a few left the potential's cell as it was.", "In our tests the cohesive energies of 22 transition metals missed by 0.4 eV per atom on average, and a compound carries its elements' errors in proportion.", "The states at the Fermi level are averaged over about 0.1 eV.", "A label such as Au1 counts that element's sites, in the structure's order.", "The formation energy is relative to fcc Au, grey Sn and rhombohedral Sb.", "r²SCAN puts grey tin, the reference for Sn, about 0.1 eV per atom too far below white tin, the metal (against the real difference in Mehl et al., arXiv:2010.07168). So a metal's formation energy can be about 0.1 eV too high for each Sn atom, as our fit to measured intermetallics also finds, with a wide scatter. That changes its energy above the hull only where elemental Sn is a competing phase."], "values": {"formation_energy_eV_per_atom": 0.015, "energy_above_hull_meV_per_atom": 73, "cohesive_energy_eV_per_atom": 3.23, "band_gap_eV": 0.0, "states_at_fermi_level_per_eV_per_atom": 0.37, "unenhanced_sommerfeld_coefficient_mJ_per_K2_per_mol_of_atoms": 0.88, "density_g_per_cm3": 13.45, "volume_Å3_per_atom": 21.16, "magnetic_order": "none", "formation_energy_with_spin_orbit_eV_per_atom": 0.022, "band_gap_with_spin_orbit_eV": 0.0, "states_at_fermi_level_with_spin_orbit_per_eV_per_atom": 0.38, "dimensions_of_bonding": 3, "is_polar": false, "nearest_neighbours_Å": {"Au–Sb": 2.85, "Au–Au": 2.89, "Au–Sn": 2.89}, "neighbours": {"Au1": "4 Au (2 at 2.89 and 2 at 2.92 Å), 3 Sb (1 at 2.89 and 2 at 2.92 Å) and 1 Sn at 2.91 Å", "Au2": "1 Sb at 2.85 Å, 4 Au (2 at 2.89 and 2 at 2.92 Å) and 3 Sn (1 at 2.89 and 2 at 2.92 Å)", "Sn": "8 Au (2 at 2.89, 2 at 2.91 and 4 at 2.92 Å) [hexagonal bipyramid]", "Sb": "8 Au (2 at 2.85, 2 at 2.89 and 4 at 2.92 Å) [hexagonal bipyramid]"}, "lowest_mixture_of_other_formulas": [{"formula": "Au", "share_of_atoms": 0.417}, {"formula": "AuSn", "space_group": "P6_3/mmc", "share_of_atoms": 0.333, "formation_energy_eV_per_atom": -0.13, "structure_is_from": "the Materials Project"}, {"formula": "AuSb2", "space_group": "Pa-3", "share_of_atoms": 0.25, "formation_energy_eV_per_atom": -0.059, "structure_is_from": "the Materials Project"}], "energy_above_that_mixture_meV_per_atom": 73}, "structure": {"cell": {"a": 8.675, "b": 5.075, "c": 6.481, "beta": 117.12}, "sites": [["Au", "4i", 0.168, 0, 0.5047], ["Au", "4i", 0.3354, 0, 0.0057], ["Sn", "2a", 0, 0, 0], ["Sb", "2d", 0, 0.5, 0.5]], "relaxed_in": "r²SCAN", "before_relaxation": {"source": "a calculated one from the Alexandria database", "space_group": "C2/m", "cell": {"a": 8.895, "b": 5.068, "c": 6.458, "beta": 116.11}, "sites": [["Au", "4i", 0.1695, 0, 0.5067], ["Au", "4i", 0.3352, 0, 0.0063], ["Sn", "2a", 0, 0, 0], ["Sb", "2d", 0, 0.5, 0.5]]}}, "notes_on_the_results": {"notes": ["Another structure of this formula, one from Alexandria in space group P1, lies 24 meV per atom below the crystal. That structure has a formation energy of −0.009 eV per atom and 22.3 Å³ per atom, and is listed with 6 atoms in its primitive cell. On its own mesh of k-points, that structure's gap is zero in r²SCAN.", "No lower state came from starting with parallel spins."]}, "run_times": {"relaxation_and_ground_state": ["The learned potential PET-MAD, first guess at the structure, which DFT may not use (6 atoms): 9 s on 4 vCPUs (Intel Xeon).", "r²SCAN single point, 4 runs (6 atoms): from 9 s (72 k-points, spin-polarised) to 14 s (240 k-points, spin-polarised, light settings) on 4 vCPUs (AMD EPYC), summing to 43 s.", "r²SCAN relaxation, 2 runs (6 atoms): 12 s (300 k-points, 9 steps) and 22 s (720 k-points, 10 steps) on 16 vCPUs (AMD EPYC).", "r²SCAN single point with band energies (6 atoms, 384 k-points, bands at 490 k-points): 14 s on 16 vCPUs (AMD EPYC).", "r²SCAN single point with density of states (6 atoms, 144 k-points, 1,152-point k-mesh for the density of states): 9 s on 16 vCPUs (AMD EPYC).", "r²SCAN+SOC single point with density of states (6 atoms, 144 k-points, 1,152-point k-mesh for the density of states): 25 s on 16 vCPUs (AMD EPYC).", "Together these used 25 vCPU-minutes."]}}